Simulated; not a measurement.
{"formula": "Y2MgCu2", "space_group": "P4/mbm", "property": "surface energy and work function", "of": {"face": "(1 0 0)", "termination": "Y, with Cu at 0.38 Å beneath it as cut"}, "method": {"name": "r²SCAN on a slab", "program": "dft", "known_error": "In our r²SCAN tests, work functions were 0.2 eV too low on average and up to 0.7 (37 faces of 16 crystals), and five elements' mean surface energies within 21% of measurement; compounds' are untested."}, "notes": ["The slab was started in the crystal's magnetic order, and no other was tried at the face.", "The surface stress is rough: in our test on one face of a metal, it went from 0.8 to 1.9 N/m with the mesh and the thickness.", "The cut breaks 14.1 Y–Cu (2.91 Å), 14.1 Y–Mg (3.38 Å) and 7.1 Mg–Cu (3.03 Å) bonds per nm², for the two new faces together.", "The slab is bare and stoichiometric. A learned potential (PET-OMat) chose its cut and starting positions, from which r²SCAN relaxed it. A reconstruction may have been missed, and no other thickness was tried."], "values": {"surface_energy_J_per_m2": 1.3, "work_function_eV": 3.29, "tensile_surface_stress_averaged_over_directions_N_per_m": 0.5, "outer_atoms_move_out_from_slab_middle_A": {"Y": -0.14}}, "structure": {"cell": {"a": 7.625, "c": 3.71}, "sites": [["Y", "4g", 0.1712, 0.6712, 0], ["Mg", "2b", 0, 0, 0.5], ["Cu", "4h", 0.379, 0.879, 0.5]], "relaxed_in": "r²SCAN", "starting_structure": "a measured one from the Crystallography Open Database", "slab": {"atoms": 20, "thickness_A": 15.2, "surface_cell": {"a": 3.71, "b": 7.62, "gamma": 90.0}}}, "ground_state": {"method": "r²SCAN", "program": "dft", "energy_above_hull_meV_per_atom": 0, "magnetic_order": "none"}, "run_times": {"this_property": ["The learned potential PET-OMat, first guess at the structure, which DFT may not use (10 atoms): 10 s on 4 vCPUs (AMD EPYC).", "The learned potential PET-OMat, screening and relaxations of candidate slabs, 3 runs (at most 96 atoms): from 42 s (1 face) to 2.5 min (10 faces) on 16 vCPUs, summing to 4.0 min.", "r²SCAN relaxation in a fixed cell, 4 runs (spin-polarised, cell with vacuum): from 2.3 min to 2.7 min (both of those: 20 atoms, 40 k-points, 5 steps) on 16 vCPUs (AMD EPYC), summing to 10 min.", "r²SCAN single point, 7 runs (spin-polarised): from 63 s (10 atoms, 1,080 k-points) to 5.5 min (40 atoms, 48 k-points, cell with vacuum) on 16 vCPUs (AMD EPYC), summing to 21 min.", "Together these used 9.4 vCPU-hours.", "These runs were for 4 cuts of its faces together."]}}